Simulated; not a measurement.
{"formula": "NiInTiS3", "space_group": "P2_1/m", "property": "orbital make-up of the electronic states", "method": {"name": "r²SCAN, with Löwdin's projections of the states", "program": "our DFT code", "known_error": "In our tests on 61 crystals, our DFT code and VASP agreed within 0.05 eV on a centre and 1 point on a share nine times in ten, but another choice of orbitals often changes a share by 10 to 60% of itself, and typically moves a centre by 0.1 eV, or by 0.3 for an early metal's d and 0.7 for a metal's p."}, "notes": ["Our DFT code projects the states on free atoms' orbitals, made orthogonal by Löwdin's method, and our own script averages over energy, so counts and shares are approximate.", "A shell's centre is the mean energy of the middle 80% of its filled states, over all its element's atoms, and its marks are the means around their 10% and 90% points. Its count includes its share of the bonds, so a formally empty shell has one too.", "Energies are from the Fermi level, and states are counted down to −12 eV, or −17 for In 5s, In 5p, Ti 3d and S 3p. A shell may have gaps between its marks, so its centre is a mean and needn't be a level. Weight in a distant band can pull a mark far out, and the centre too.", "Densities of states are of both spins, and are converged to about 5%, except beside narrow peaks and in dips. Those at the Fermi level are averaged over about 0.1 eV, so beside a steep edge they take in its tail.", "The rest of the states lies in shells that aren't named, such as most elements' outer s, or in no orbital, as between the atoms. Most metals' empty p shells aren't projected on, so their neighbours' counts and shares take in part of that weight.", "These states are calculated without spin–orbit coupling, which would split In 5p.", "The remaining notes are on the crystal's structure and ground state.", "Without a U, r²SCAN can turn an insulating sulfide or selenide with moments into a metal, as r²SCAN did GaV₄S₈ in our tests, though most such metals had no gap in HSE06 either."], "caution": "The crystal's structure or ground state is in some doubt; see the notes after the results.", "structure": {"cell": {"a": 8.193, "b": 3.529, "c": 8.726, "beta": 112.16}, "sites": [["Ni", "2e", 0.0866, 0.25, 0.099], ["In", "2e", 0.2374, 0.25, 0.7374], ["Ti", "2e", 0.6947, 0.25, 0.6665], ["S", "2e", 0.1162, 0.25, 0.3644], ["S", "2e", 0.5313, 0.25, 0.3555], ["S", "2e", 0.7865, 0.25, 0.9608]], "relaxed_in": "r²SCAN", "starting_structure": "a calculated one from the Alexandria database"}, "values": {"filled_shells": {"Ni 3d": {"electrons_per_atom": 8.7, "centre_eV": -2.05, "lower_mark_eV": -4.5, "upper_mark_eV": -0.5}, "In 5s": {"electrons_per_atom": 1.7, "centre_eV": -3.39, "lower_mark_eV": -6.7, "upper_mark_eV": -0.9}, "In 5p": {"electrons_per_atom": 1.0, "centre_eV": null, "lower_mark_eV": null, "upper_mark_eV": -1.5}, "Ti 3d": {"electrons_per_atom": 2.7, "centre_eV": -2.99, "lower_mark_eV": null, "upper_mark_eV": -0.6}, "S 3p": {"electrons_per_atom": 4.6, "centre_eV": -3.91, "lower_mark_eV": -6.0, "upper_mark_eV": -1.3}}, "states_at_the_fermi_level_per_eV_per_atom": 0.46, "mean_states_per_eV_per_atom_in_ranges_from_the_fermi_level": {"−1.5 to 0 eV": 0.73, "−0.3 to 0 eV": 0.54, "0 to 0.3 eV": 0.36, "0 to 1.5 eV": 0.52}, "shares_at_the_fermi_level_percent": {"Ni 3d": 43, "S 3p": 30, "Ti 3d": 15, "In 5s": 6, "In 5p": 2, "the rest": 4}, "states_at_the_fermi_level_per_eV_per_atom_of_its_element": {"Ni 3d": 1.19, "In 5s": 0.17, "In 5p": 0.044, "Ti 3d": 0.42, "S 3p": 0.28}}, "ground_state": {"method": "r²SCAN", "program": "our DFT code", "energy_above_hull_meV_per_atom": 85, "magnetic_order": "antiferromagnetic", "kind_of_order_is_decided_in_this_method": false}, "notes_on_the_results": {"notes": ["Part of In 5p lies far down, among the s bands, which pull its lower mark down to −13.9 eV, and can pull its centre too, which comes out at −6.14 eV, so neither is given as a value.", "Part of Ti 3d lies far down, among the s bands, which pull its lower mark down to −7.9 eV, so that isn't given as a value.", "Within 1.5 eV of the Fermi level the density of states, per eV and atom and averaged over about 0.1 eV, is highest (1.24) at −1.35 eV. It stays above half of that from −2.12 to −0.93 eV, which reaches beyond those 1.5 eV. Within 1.5 eV of the Fermi level it is lowest (0.18) at +0.35 eV.", "The remaining notes are on the crystal's structure and ground state.", "The magnetic order is undecided, since the lowest states are too close to rank with confidence. DFT often gives a metal weak moments that the real one lacks, so this one's may not be real."]}, "run_times": {"this_property": ["Our DFT code, r²SCAN single point with density of states (24 atoms, 150 k-points, 608-point k-mesh for the density of states, spin-polarised): 3.6 min on 16 vCPUs (AMD EPYC)."]}}